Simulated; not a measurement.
{"formula": "YCo3", "space_group": "Cmcm", "property": "band gap", "method": {"name": "HSE06, without phonons or spin–orbit coupling", "program": "dft", "known_error": "In our tests HSE06 closed several narrow gaps, of up to 0.3 eV, and an optical one of 0.75 eV. A zero can also be false where the real crystal has a lower symmetry."}, "notes": ["The remaining notes are on the crystal's structure and ground state.", "r²SCAN puts the magnetic metals Cr, Fe and Co too low in energy beside many of their compounds, so one that has been made can seem unstable, most of all where that element is among its competing phases.", "r²SCAN can give a metal moments that are too large, or that the real one lacks, and can choose the wrong order."], "structure": {"cell": {"a": 4.889, "b": 8.975, "c": 16.074}, "sites": [["Y", "4c", 0, 0.3559, 0.25], ["Y", "8f", 0, 0.3371, 0.0384], ["Co", "4a", 0, 0, 0], ["Co", "4c", 0, 0.0258, 0.25], ["Co", "4c", 0, 0.6884, 0.25], ["Co", "8f", 0, 0.1566, 0.629], ["Co", "16h", 0.2466, 0.0927, 0.1274]], "relaxed_in": "r²SCAN", "starting_structure": "a calculated one from the Materials Project"}, "values": {"band_gap_eV": 0.0}, "ground_state": {"method": "r²SCAN", "program": "dft", "energy_above_hull_meV_per_atom": 39, "band_gap_eV": 0.0, "magnetic_order": "ferromagnetic"}, "notes_on_the_results": {"notes": ["Neither spin has a gap at the Fermi level in HSE06.", "The remaining notes are on the crystal's structure and ground state.", "The crystal's relaxation began in space group P6_3/mmc with 24 atoms in the primitive cell, and didn't keep that symmetry."]}, "run_times": {"this_property": ["HSE06 single point with band energies (24 atoms, 54 k-points, bands at 13 k-points, spin-polarised): 6.2 min on 32 vCPUs (AMD EPYC).", "HSE06 single point (24 atoms, 54 k-points, spin-polarised): 4.0 min on 16 vCPUs (AMD EPYC).", "Together these used 4.4 vCPU-hours."]}}